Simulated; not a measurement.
{"formula": "Bi2HgF12", "space_group": "P-1", "property": "refractive index and optical absorption", "method": {"name": "r²SCAN+rVV10 by independent particles, moved to HSE06's gap, without excitons, local fields, phonons or spin–orbit coupling", "program": "dft", "known_error": "In our tests on 54 crystals with direct gaps over 1.2 eV, it missed the refractive index measured below the gap by 3% on average, while Abbe numbers were about a quarter too high, and absorption near the edge was often only half the measured."}, "notes": ["Local fields would lower the index and the absorption most for light polarised perpendicular to its layers. In our tests on four layered semiconductors, that index less the one within the layers was 0.2 to 0.6 too high, so a large birefringence may be half the real one, and a small one many times too small or of the wrong sign. If p, d or f levels of Bi and Hg form a band edge, spin–orbit coupling mixes them, which can brighten a weak or forbidden transition, though not one that parity forbids, and can shrink the spread between polarisations.", "The onsets share the error of HSE06's gap. In our tests on 150 semiconductors to which it gave 1 to 4 eV, HSE06 missed the measured gap by 0.3 eV on average, and was up to about 1 eV too narrow in ionic ones.", "The remaining notes are on the crystal's structure and ground state.", "The gap of a halide in r²SCAN+rVV10 is typically 25 to 35% too narrow, by our tests.", "With spin–orbit coupling a gap in r²SCAN+rVV10 is usually too narrow, so it needn't be nearer the real one than the gap without."], "caution": "Some of these results are doubtful; see the notes after them.", "structure": {"cell": {"a": 5.04, "b": 5.603, "c": 8.808, "alpha": 102.97, "beta": 92.12, "gamma": 114.78}, "sites": [["Bi", "2i", 0.236, 0.4717, 0.7168], ["Hg", "1a", 0, 0, 0], ["F", "2i", 0.1856, 0.7322, 0.6139], ["F", "2i", 0.1853, 0.7627, 0.2815], ["F", "2i", 0.2284, 0.7207, 0.927], ["F", "2i", 0.3158, 0.2591, 0.8612], ["F", "2i", 0.3047, 0.243, 0.5332], ["F", "2i", 0.3182, 0.2913, 0.2248]], "relaxed_in": "r²SCAN+rVV10", "starting_structure": "a guess, made by putting other elements into another crystal's structure, and relaxing or resizing it with learned potentials"}, "values": {"refractive_index_at_long_wavelengths": 1.67, "electronic_permittivity": 2.79, "refractive_index_at_589_nm": 1.71, "refractive_index_at_589_nm_by_polarisation": {"at 44° from a": 1.69, "at 53° from b": 1.71, "at 52° from c": 1.72}, "birefringence_at_long_wavelengths": 0.025, "birefringence_at_589_nm": 0.027, "abbe_number": 24, "onset_of_direct_absorption_at_1_per_μm_eV": 3.99, "onset_above_band_gap_eV": 0.46, "onset_of_direct_absorption_at_10_per_μm_eV": 4.52, "direct_absorption_at_589_nm_per_μm": 0, "efficiency_of_an_ideal_solar_cell_0.5_μm_thick_by_direct_absorption_percent": 0.2}, "ground_state": {"method": "r²SCAN+rVV10", "program": "dft", "energy_above_hull_meV_per_atom": 0, "magnetic_order": "none"}, "notes_on_the_results": {"notes": ["Every transition is moved up by 1.27 eV, which makes the least direct gap 3.54 eV, as in HSE06. That is also its band gap.", "The transition across r²SCAN+rVV10's least direct gap, at Γ, is forbidden or nearly so: its Kane energy 2|p|²/m is under 0.01 eV. No transition at that point up to 3.0 eV higher has a mean Kane energy of 1 eV.", "Direct absorption that is under 1 per μm, but can still matter in a thick piece, begins at the least direct gap of 3.54 eV.", "Some polarisation reaches 1 per μm at 3.89 eV, and at 4.08 eV all of them do, a spread of 0.20 eV. The first polarisation lies at 7° from c and the last at 6° from b, 78° apart.", "Up to 11 eV, the mean ε₂, smoothed by 0.1 eV, has peaks of 2.0 at 4.9 eV, 2.4 at 7.6 eV and 3.0 at 8.5 eV.", "Spin–orbit coupling, which is left out, narrows the least direct gap by 0.11 eV, and may move the onsets by as much."]}, "run_times": {"this_property": ["HSE06 single point with band energies (15 atoms, 60 k-points, bands at 6 k-points): 22 s on 16 vCPUs (AMD EPYC).", "r²SCAN+rVV10 single point with independent-particle optics (15 atoms, 90 k-points, 114 bands, k·p interpolation between the k-points): 51 s on 16 vCPUs (Intel Xeon).", "r²SCAN+rVV10 single point with independent-particle optics (15 atoms, 90 k-points, 1 k-point for the optics, 22 empty bands): 23 s on 16 vCPUs (Intel Xeon).", "Together these used 26 vCPU-minutes."]}}